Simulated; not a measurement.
{"formula": "Li2Pd3B", "space_group": "P4_332", "property": "relaxed structure and ground state", "method": {"name": "r²SCANh", "program": "dft", "in_general": "The crystal is relaxed with density functional theory in a plane-wave PAW code, using r²SCANh, a hybrid of r²SCAN with a tenth of exact exchange, with spin. DFT starts from a learned potential's guess (PET-MAD or PET-OMat) where that lies near the starting structure, and from the starting structure too where the guess goes far. A few collinear magnetic orders are tried wherever a moment survives, and the relaxation keeps the starting symmetry unless such an order lowers it. All this is at 0 K, for perfectly ordered crystals, without zero-point energy, spin–orbit coupling, a Hubbard U or long-range dispersion forces. Here r²SCAN relaxes each crystal first and searches its magnetic orders. r²SCANh then relaxes it again on a coarser k-mesh, and its energy is corrected to the usual mesh by the change that r²SCAN shows between the two. That leaves an error of about 2 meV per atom in an insulator, and up to 20 in a metal. Where both functionals give a crystal no moments and a gap of over 0.15 eV, and r²SCAN shows that the coarser mesh displaces its structure, that is corrected in the same way."}, "notes": ["r²SCANh began from r²SCAN's result, and ran on a coarser k-mesh. Its energy is corrected to the usual mesh by the change that r²SCAN shows between the two, which in a metal leaves it uncertain by 5 to 20 meV per atom."], "structure": {"cell": {"a": 6.759}, "sites": [["Li", "8c", 0.4454, 0.4454, 0.4454], ["Pd", "12d", 0.125, 0.6944, 0.5556], ["B", "4a", 0.125, 0.125, 0.125]], "relaxed_in": "r²SCANh", "starting_structure": "a measured one from the Crystallography Open Database", "before_relaxation": {"space_group": "P4_332", "cell": {"a": 6.753}, "sites": [["Li", "8c", 0.4428, 0.4428, 0.4428], ["Pd", "12d", 0.125, 0.6958, 0.5542], ["B", "4a", 0.125, 0.125, 0.125]]}}, "values": {"volume_Å3_per_atom": 12.87, "density_g_per_cm3": 7.4, "formation_energy_eV_per_atom": -0.485, "band_gap_eV": 0.0, "magnetic_order": "none"}, "measured": ["Measured at an unlisted temperature: a = 6.753 Å (Eibenstein and Jung, Journal of Solid State Chemistry, 1997; COD 1511224). The relaxed volume is 0.3% larger. In the measured cell, the relaxed fractional coordinates put every atom within 0.03 Å of its measured place."], "notes_on_the_results": {"notes": ["Relaxed Li₂Pd₃B: space group P4_332, 24 atoms in the primitive cell, 12.87 Å³ per atom, 7.40 g/cm³", "Neighbours: Li has 3 Li at 2.57 Å and 9 Pd (3 at 2.72 and 6 at 2.84 Å). Pd has 2 B at 2.14 Å (151° apart), 6 Li (2 at 2.72 and 4 at 2.84 Å) and 6 Pd (4 at 2.78 and 2 at 2.99 Å). B has 6 Pd at 2.14 Å.", "Formation energy: −0.485 eV per atom, from bcc Li (space group Im-3m), fcc Pd (space group Fm-3m, ferromagnetic in the lowest state that our search found in r²SCANh, unlike the real metal) and α-rhombohedral B (space group R-3m).", "Magnetism: no moments. No lower state with moments came from a search in r²SCAN, or from a start with high spins in r²SCANh.", "r²SCAN had relaxed the crystal to 12.94 Å³ per atom.", "Band gap (r²SCANh): none, so it is a metal."]}, "run_times": {"this_calculation": ["r²SCAN single point, 7 runs (24 atoms): from 11 s (128 k-points, light settings) to 22 s (108 k-points, spin-polarised, light settings) on 4 vCPUs (AMD EPYC), summing to 1.8 min.", "r²SCAN single point, 6 runs: from 9 s (24 atoms, 500 k-points) to 45 s (48 atoms, 54 k-points, spin-polarised, light settings) on 16 vCPUs (AMD EPYC), summing to 2.2 min.", "r²SCAN relaxation (24 atoms, 128 k-points, 4 steps): 7 s on 16 vCPUs (AMD EPYC).", "r²SCANh single point (24 atoms, 54 k-points): 2.5 min on 16 vCPUs (AMD EPYC).", "r²SCANh single point, 2 runs (24 atoms, 54 k-points, spin-polarised): 96 to 97 s each on 32 vCPUs.", "r²SCANh relaxation (24 atoms, 54 k-points, 3 steps): 2.5 min on 16 vCPUs (AMD EPYC).", "Together these used 3.8 vCPU-hours."]}}